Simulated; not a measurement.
{"formula": "Ba3GeO", "space_group": "Imma", "property": "phonon spectrum", "method": {"name": "harmonic phonons by finite displacements in r²SCAN+rVV10", "program": "Our DFT code for the forces and phonopy 4.13 for the interpolation, with our own scripts for the force constants and sums", "known_error": "In our tests of r²SCAN, 11 of 136 crystals with a measured structure had an imaginary mode, and in 7 crystals whose lowest mode was at 20i to 73i cm⁻¹, VASP's lay within 9 cm⁻¹ of it."}, "notes": ["The force constants are from frozen waves at 5 distinct wavevectors, on a superlattice that is at least 15 Å across. The softest waves were calculated again with more k-points.", "The band gap in r²SCAN+rVV10 is too small for Born charges, so the LO–TO splitting is left out near Γ, and the top of each band of modes may be too low. So may the highest frequency, and any gap between the bands may be too wide or not be real.", "The zone's boundary is listed only where a wave doubles the cell.", "The dispersion's lines are in the reciprocal axes of the conventional cell, and run from Γ up to the wave that doubles the primitive cell. A point with * is interpolated, which is least sure for the lowest branches, and can make a real mode imaginary. Without the LO–TO splitting, its longitudinal modes may be too low at ζ = 0, and any interpolated point is less sure.", "A negative frequency is an imaginary one.", "Wavevectors q are in the reciprocal axes of the conventional cell. After ≡ comes the shortest equivalent one."], "caution": "Some of these results are doubtful; see the notes after them.", "structure": {"cell": {"a": 7.532, "b": 10.717, "c": 7.544}, "sites": [["Ba", "4e", 0, 0.25, 0.0784], ["Ba", "8g", 0.25, 0.5405, 0.25], ["Ge", "4e", 0, 0.25, 0.5109], ["O", "4a", 0, 0, 0]], "relaxed_in": "r²SCAN+rVV10", "starting_structure": "a calculated one from the Alexandria database"}, "values": {"has_imaginary_modes": true, "most_imaginary_frequency_cm-1": -23, "most_imaginary_at": "q = (0, 0, 1) ≡ (0, 1, 0)", "highest_frequency_cm-1": 320, "optical_frequencies_at_gamma_cm-1": [14, 26, 30, 57, 57, 68, 68, 70, 75, 88, 88, 90, 96, 102, 104, 104, 111, 114, 128, 130, 161, 172, 198, 199, 280, 305, 314], "frequencies_at_zone_boundary_cm-1": {"q = (0, 0, 1) ≡ (0, 1, 0)": [-23, 24, 40, 49, 57, 60, 63, 63, 69, 75, 78, 83, 87, 90, 92, 98, 101, 104, 106, 116, 123, 132, 137, 151, 185, 202, 204, 282, 298, 320], "q = (0, 1/2, 1/2)": [19, 31, 33, 38, 38, 38, 67, 70, 71, 73, 77, 80, 85, 87, 90, 100, 101, 101, 106, 114, 130, 134, 140, 141, 234, 241, 257, 258, 272, 280], "q = (1/2, 1/2, 0)": [22, 22, 37, 37, 55, 55, 70, 70, 70, 70, 81, 81, 91, 91, 98, 98, 100, 100, 113, 113, 128, 128, 135, 135, 236, 236, 264, 264, 272, 272], "q = (1/2, 0, 1/2)": [32, 33, 35, 53, 54, 56, 59, 60, 69, 72, 75, 80, 92, 94, 97, 102, 102, 105, 108, 112, 114, 133, 141, 147, 179, 206, 210, 274, 302, 317]}, "dispersion_cm-1": {"(ζ, 0, 0)": {"ζ = 0": [0, 0, 0, 14, 26, 30, 57, 57, 67, 68, 70, 75, 88, 88, 90, 96, 102, 104, 104, 111, 114, 128, 130, 161, 172, 198, 199, 280, 305, 314], "ζ = 1/2*": [30, 30, 39, 42, 49, 51, 56, 62, 70, 76, 83, 86, 89, 92, 96, 100, 105, 107, 111, 112, 124, 126, 133, 140, 186, 262, 266, 269, 271, 280], "ζ = 1": [-23, 24, 40, 49, 57, 60, 63, 63, 69, 75, 78, 83, 87, 90, 92, 98, 101, 104, 106, 116, 123, 132, 137, 151, 185, 202, 204, 282, 298, 320]}, "(0, ζ, 0)": {"ζ = 0": [0, 0, 0, 14, 26, 30, 57, 57, 67, 68, 70, 75, 88, 88, 90, 96, 102, 104, 104, 111, 114, 128, 130, 161, 172, 198, 199, 280, 305, 314], "ζ = 1/2*": [-17, 19, 28, 33, 43, 49, 56, 59, 59, 72, 80, 81, 88, 90, 96, 99, 100, 106, 108, 113, 116, 125, 133, 154, 201, 201, 235, 238, 302, 316], "ζ = 1": [-23, 24, 40, 49, 57, 60, 63, 63, 69, 75, 78, 83, 87, 90, 92, 98, 101, 104, 106, 116, 123, 132, 137, 151, 185, 202, 204, 282, 298, 320]}, "(0, 0, ζ)": {"ζ = 0": [0, 0, 0, 14, 26, 30, 57, 57, 67, 68, 70, 75, 88, 88, 90, 96, 102, 104, 104, 111, 114, 128, 130, 161, 172, 198, 199, 280, 305, 314], "ζ = 1/2*": [19, 28, 34, 36, 41, 49, 60, 62, 65, 80, 80, 80, 87, 88, 89, 98, 103, 104, 107, 118, 124, 136, 141, 142, 180, 254, 261, 275, 275, 283], "ζ = 1": [-23, 24, 40, 49, 57, 60, 63, 63, 69, 75, 78, 83, 87, 90, 92, 98, 101, 104, 106, 116, 123, 132, 137, 151, 185, 202, 204, 282, 298, 320]}}, "density_of_states": {"bin_width_cm-1": 20, "percent_of_modes": [1, 10, 12, 11, 19, 14, 9, 4, 0, 2, 4, 3, 3, 4, 3, 3], "percent_imaginary": 0.3}, "mean_frequency_cm-1": null, "zero_point_energy_meV_per_atom": null, "vibrational_entropy_J_per_K_mol_atoms": null, "isochoric_heat_capacity_J_per_K_mol_atoms": null}, "ground_state": {"method": "r²SCAN+rVV10", "program": "our DFT code", "energy_above_hull_meV_per_atom": 0, "magnetic_order": "none"}, "notes_on_the_results": {"notes": ["With so small a gap the electrons are smeared by 0.15 eV, as a metal's are, which can put some of them across it.", "There are imaginary modes at 1 of the 5 wavevectors that were calculated. The lowest calculated mode is 23i cm⁻¹ at the zone-boundary point q = (0, 0, 1) ≡ (0, 1, 0). It has 91% of its kinetic energy on Ba. Ba moves furthest. So the crystal would probably distort at 0 K, unless zero-point motion prevents it. Heat can make such a structure stable, which harmonic phonons can't show.", "The sums over the modes don't count as values, since they need every mode to be real. With every imaginary mode, which is 0.3% of all, taken as a real one of the same size, the sums over the zone give a mean frequency of 117 cm⁻¹, a zero-point energy of 21.7 meV per atom, and at 298 K an entropy of 45.1 and a heat capacity of 24.1 J/(K·mol of atoms). The lowest gap in the spectrum runs from 161 to 172 cm⁻¹.", "The remaining notes are on the crystal's structure and ground state.", "In r²SCAN+rVV10, a gap as narrow as this crystal's is often half the real one, or less."]}, "run_times": {"this_property": ["Our DFT code, r²SCAN+rVV10 single point, 70 runs: from 16 s (10 atoms, 384 k-points) to 7.8 min (20 atoms, 500 k-points) on 16 vCPUs (Intel Xeon), summing to 2.9 h.", "phonopy, phonon spectrum and thermal properties from given force constants (10 atoms): 2 s on 4 vCPUs (AMD EPYC).", "phonopy, phonon density of states from given force constants (10 atoms): 1 s on 4 vCPUs (AMD EPYC).", "phonopy, phonon dispersion from given force constants (10 atoms): 2 s on 4 vCPUs (AMD EPYC).", "Together these used 46 vCPU-hours."]}}